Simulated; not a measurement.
{"material": "ZrW₂ on diamond(001)", "family": "contacts to diamond", "design": {"semiconductor": "diamond", "face": "(001)", "contact": "ZrW2", "termination": null}, "name": "ZrW₂ on diamond(001)", "semiconductor": "diamond", "semiconductor_face": "(001)", "contact": "ZrW2", "contact_structure": "relaxed from COD 1540828", "contact_space_group": "Fd-3m", "spin": "none, so any magnetic order is left out", "terminating_element": null, "segregated_element": null, "method": "Periodic cells of alternating semiconductor and contact, each with two interfaces and its own orientation of the contact, which takes the strain. The learned potential PET-MAD chose each cell's endings and arrangement. Our DFT code then relaxed all but the semiconductor's middle in r²SCAN (PAW, 480 eV). A barrier joins r²SCAN's Fermi level to the bulk's HSE06 band edges through the electrostatic potential in that middle, with spin–orbit coupling in the valence edge. It and the interface energy are means of the cell's two interfaces. The interface energy is against the bulk semiconductor and the strained contact, whose strain energy is the learned potential's, at the chemical potentials given, and against the pure element for any added atoms. A relaxation has settled once its forces are under 0.12 eV/Å and the next step promises under 0.03 eV, or once they are under 0.35 eV/Å and two steps have gained under 0.03 eV.", "check_against_measurements": {"summary": "This method failed its comparison with measurements on such contacts. Against published hole barriers of 38 contacts on bare or terminated diamond, it was 0.62 eV off (root mean square), and 0.31 eV too high on average. The difference between two contacts or terminations was 0.66 eV off, which ties with the 0.67 eV of predicting none. Compounds and interface energies are unchecked. That comparison came before terminated faces were made to keep their order, and a rerun of most of those cases was no better. The calculated gap is 5.30 eV, against a measured 5.47 (as quoted by Baumann and Nemanich, Journal of Applied Physics 83, 2072, 1998). So these values are this method's, and aren't known to be a real contact's.", "properties": {}}, "notes": ["every interface is clean and at 0 K; the search lets the outer 3 to 4 Å of each crystal mix, which for a reactive metal can take up most or all of the contact, as that may be only 11 Å thick", "the search is short and can miss the lowest arrangement, and the barriers have no image lowering or band bending", "the k-mesh is shifted to leave out the zone's centre, so states at a band's very edge aren't sampled; a negative barrier means that the Fermi level lies in the band, and its size is rough", "VASP supplied the band edges' small steps from the k-mesh to the true extrema, and the spin–orbit shift"], "electron_barrier_eV": 3.95, "hole_barrier_eV": 1.34, "hse06_band_gap_eV": 5.3, "interface_energy_J_per_m2": 3.72, "values_are": "means over the cells", "cells_without_a_result": 0, "barrier_standard_error_eV": 0.14, "barrier_standard_error_is": "from these cells' scatter", "chemical_potentials_against_the_elements_eV": {"C": 0.0, "Zr": -0.21, "W": -0.1}, "cells": [{"contact_face": "(100)", "contact_strains_percent": [-1.0, -1.0], "area_angstrom2": 57.1, "formula": "C188W24Zr14", "electron_barrier_eV": 4.09, "hole_barrier_eV": 1.21, "interface_energy_J_per_m2": 3.9, "k_mesh": [4, 4, 1], "largest_force_eV_per_angstrom": 0.301, "relaxation_settled": true, "thickest_mixed_layer_angstrom": 0.0, "contact_atoms": 38, "contact_atoms_over_3.6_angstrom_from_the_semiconductors": 22, "structure_from_the_learned_potential": {"lattice_angstrom": [[7.553, 0.0, 0.0], [0.0, 7.553, 0.0], [-2.354, 1.325, 31.041]], "species": ["W", "W", "W", "W", "Zr", "Zr", "W", "W", "W", "W", "Zr", "Zr", "C", "C", "C", "C", "C", "C", "C", "C", "C", "C", "C", "C", "C", "C", "C", "C", "C", "C", "C", "C", "C", "C", "C", "C", "C", "C", "C", "C", "C", "C", "C", "C", "C", "C", "C", "C", "C", "C", "C", "C", "C", "C", "C", "C", "C", "C", "C", "C", "C", "C", "C", "C", "C", "C", "C", "C", "C", "C", "C", "C", "C", "C", "C", "C", "C", "C", "C", "C", "C", "C", "C", "C", "C", "C", "C", "C", "C", "C", "C", "C", "C", "C", "C", "C", "C", "C", "C", "C", "C", "C", "C", "C", "C", "C", "C", "C", "C", "C", "C", "C", "C", "C", "C", "C", "C", "C", "C", "C", "C", "C", "C", "C", "C", "C", "C", "C", "C", "C", "C", "C", "C", "C", "C", "C", "C", "C", "C", "C", "C", "C", "C", "C", "C", "C", "C", "C", "C", "C", "C", "C", "C", "C", "C", "C", "C", "C", "C", "C", "C", "C", "C", "C", "C", "C", "C", "C", "C", "C", "C", "C", "C", "C", "C", "C", "C", "C", "C", "C", "C", "C", "C", "C", "C", "C", "C", "C", "C", "C", "C", "C", "C", "C", "C", "C", "C", "C", "C", "C", "Zr", "Zr", "W", "W", "W", "W", "Zr", "Zr", "W", "W", "W", "W", "Zr", "Zr", "W", "W", "W", "W", "Zr", "Zr", "W", "W", "W", "W", "Zr", "Zr"], "cartesian_positions_angstrom": [[2.749, 3.416, -13.554], [4.681, 1.508, -13.553], [0.882, 5.29, -13.459], [6.544, 7.177, -13.454], [1.876, 0.591, -12.494], [5.576, 4.357, -12.478], [2.753, 5.306, -11.581], [4.653, 7.179, -11.514], [6.571, 1.498, -11.496], [0.838, 3.396, -11.456], [3.742, 2.507, -10.954], [7.536, 6.26, -10.7], [2.448, 3.937, -9.829], [5.075, 1.108, -9.819], [2.469, 6.74, -9.783], [0.042, 1.138, -9.775], [5.107, 5.845, -9.757], [5.025, 4.198, -9.751], [2.515, 0.833, -9.754], [7.5, 3.944, -9.743], [3.731, 3.842, -8.934], [1.267, 1.212, -8.936], [3.804, 1.198, -8.936], [6.303, 1.205, -8.934], [1.234, 3.841, -8.923], [6.273, 3.833, -8.92], [3.772, 6.298, -8.914], [1.306, 6.371, -8.834], [6.253, 6.207, -8.812], [1.267, 2.526, -8.055], [6.271, 2.512, -8.064], [3.77, 2.52, -8.05], [6.3, 7.506, -8.007], [1.268, 5.086, -7.997], [3.826, 7.532, -7.988], [3.723, 5.065, -7.988], [1.246, 0.004, -7.95], [6.305, 5.03, -7.93], [-0.01, 2.521, -7.167], [5.024, 2.508, -7.148], [2.517, 2.524, -7.152], [5.047, 7.552, -7.102], [5.018, 5.029, -7.084], [2.533, 0.012, -7.09], [7.551, 7.551, -7.095], [2.511, 5.037, -7.087], [0.006, 5.046, -7.091], [5.014, 3.766, -6.226], [5.039, 1.262, -6.225], [7.54, 1.272, -6.236], [7.562, 3.767, -6.234], [2.509, 3.766, -6.228], [2.529, 1.274, -6.226], [5.039, 6.297, -6.211], [2.516, 6.302, -6.21], [-0.003, 6.299, -6.206], [1.252, 1.265, -5.349], [3.78, 1.262, -5.339], [3.763, 3.768, -5.335], [1.251, 3.768, -5.335], [6.297, 1.268, -5.333], [6.292, 3.78, -5.341], [6.296, 6.292, -5.325], [3.778, 6.3, -5.336], [1.253, 6.301, -5.329], [3.773, 2.512, -4.445], [6.296, 2.525, -4.451], [1.26, 2.515, -4.449], [1.26, 0.004, -4.45], [3.777, 7.553, -4.446], [1.258, 5.039, -4.448], [6.295, 5.038, -4.443], [3.778, 5.04, -4.45], [6.292, 0.0, -4.444], [0.0, 0.0, -3.561], [0.0, 2.518, -3.561], [0.0, 5.036, -3.561], [2.518, 0.0, -3.561], [2.518, 2.518, -3.561], [2.518, 5.036, -3.561], [5.036, 0.0, -3.561], [5.036, 2.518, -3.561], [5.036, 5.036, -3.561], [0.0, 1.259, -2.67], [0.0, 3.777, -2.67], [0.0, 6.294, -2.67], [2.518, 1.259, -2.67], [2.518, 3.777, -2.67], [2.518, 6.294, -2.67], [5.036, 1.259, -2.67], [5.036, 3.777, -2.67], [5.036, 6.294, -2.67], [1.259, 6.294, -1.78], [1.259, 1.259, -1.78], [1.259, 3.777, -1.78], [3.777, 6.294, -1.78], [3.777, 1.259, -1.78], [3.777, 3.777, -1.78], [6.294, 6.294, -1.78], [6.294, 1.259, -1.78], [6.294, 3.777, -1.78], [1.259, 7.553, -0.89], [1.259, 2.518, -0.89], [1.259, 5.036, -0.89], [3.777, 7.553, -0.89], [3.777, 2.518, -0.89], [3.777, 5.036, -0.89], [6.294, 7.553, -0.89], [6.294, 2.518, -0.89], [6.294, 5.036, -0.89], [2.518, 5.036, 0.0], [2.518, 0.0, 0.0], [2.518, 2.518, 0.0], [5.036, 5.036, 0.0], [5.036, 0.0, 0.0], [5.036, 2.518, 0.0], [7.553, 5.036, 0.0], [7.553, 0.0, 0.0], [7.553, 2.518, 0.0], [2.518, 6.294, 0.89], [2.518, 1.259, 0.89], [2.518, 3.777, 0.89], [5.036, 6.294, 0.89], [5.036, 1.259, 0.89], [5.036, 3.777, 0.89], [7.553, 6.294, 0.89], [7.553, 1.259, 0.89], [7.553, 3.777, 0.89], [3.777, 3.777, 1.78], [3.777, 6.294, 1.78], [3.777, 1.259, 1.78], [6.294, 3.777, 1.78], [6.294, 6.294, 1.78], [6.294, 1.259, 1.78], [1.259, 3.777, 1.78], [1.259, 6.294, 1.78], [1.259, 1.259, 1.78], [3.777, 5.036, 2.67], [3.777, 7.553, 2.67], [3.777, 2.518, 2.67], [6.294, 5.036, 2.67], [6.294, 7.553, 2.67], [6.294, 2.518, 2.67], [1.259, 5.036, 2.67], [1.259, 7.553, 2.67], [1.259, 2.518, 2.67], [5.036, 2.518, 3.561], [5.036, 5.036, 3.561], [5.036, 0.0, 3.561], [7.553, 2.518, 3.561], [7.553, 5.036, 3.561], [7.553, 0.0, 3.561], [2.518, 2.518, 3.561], [2.518, 5.036, 3.561], [2.518, 0.0, 3.561], [5.029, 3.775, 4.432], [5.03, 1.259, 4.445], [5.034, 6.297, 4.438], [2.509, 1.259, 4.45], [2.512, 6.295, 4.447], [2.518, 3.775, 4.451], [7.56, 1.252, 4.463], [-0.002, 6.296, 4.46], [7.548, 3.782, 4.468], [3.763, 1.277, 5.315], [3.764, 6.303, 5.306], [3.778, 3.775, 5.312], [6.293, 6.29, 5.341], [6.278, 3.776, 5.339], [6.3, 1.242, 5.339], [1.264, 1.258, 5.374], [1.263, 3.769, 5.378], [1.263, 6.3, 5.368], [3.778, 0.025, 6.17], [3.772, 5.017, 6.168], [3.786, 2.542, 6.203], [6.289, 2.514, 6.211], [6.272, 7.52, 6.244], [6.26, 5.039, 6.249], [1.274, -0.001, 6.274], [1.26, 2.509, 6.284], [1.262, 5.049, 6.278], [5.03, 2.472, 7.028], [4.961, 5.074, 7.059], [4.973, 7.538, 7.076], [2.563, 2.537, 7.158], [2.598, 0.017, 7.168], [7.519, 5.025, 7.166], [2.586, 5.042, 7.16], [7.532, 2.516, 7.184], [7.549, 7.516, 7.194], [5.028, 1.267, 7.877], [4.626, 6.256, 7.983], [2.977, 6.278, 7.994], [2.65, 3.813, 8.003], [7.436, 3.755, 8.002], [2.679, 1.314, 8.028], [7.426, 1.263, 8.053], [7.448, 6.244, 8.083], [6.157, 1.195, 8.862], [5.145, 3.752, 8.956], [1.397, 7.508, 9.24], [0.413, 4.666, 9.736], [2.318, 2.862, 9.777], [6.075, 6.606, 9.842], [4.203, 0.991, 9.877], [3.265, 5.713, 10.779], [7.054, 1.89, 10.86], [6.089, 4.718, 11.75], [4.186, 2.846, 11.774], [0.398, 6.594, 11.841], [2.317, 0.956, 11.864], [5.144, 0.008, 12.75], [1.373, 3.788, 12.706], [6.081, 2.855, 13.709], [2.314, 6.601, 13.7], [0.414, 0.962, 13.722], [4.201, 4.731, 13.702], [7.019, 5.672, 14.674], [3.26, 1.898, 14.679], [0.407, 2.842, 15.646], [4.201, 6.62, 15.654], [6.079, 0.957, 15.651], [2.322, 4.74, 15.642], [1.363, 0.01, 16.605], [5.135, 3.784, 16.64]]}, "structure_relaxed_in_r2scan": {"lattice_angstrom": [[7.553, 0.0, 0.0], [0.0, 7.553, 0.0], [-2.402, 1.29, 31.058]], "species": ["W", "W", "W", "W", "Zr", "Zr", "W", "W", "W", "W", "Zr", "Zr", "C", "C", "C", "C", "C", "C", "C", "C", "C", "C", "C", "C", "C", "C", "C", "C", "C", "C", "C", "C", "C", "C", "C", "C", "C", "C", "C", "C", "C", "C", "C", "C", "C", "C", "C", "C", "C", "C", "C", "C", "C", "C", "C", "C", "C", "C", "C", "C", "C", "C", "C", "C", "C", "C", "C", "C", "C", "C", "C", "C", "C", "C", "C", "C", "C", "C", "C", "C", "C", "C", "C", "C", "C", "C", "C", "C", "C", "C", "C", "C", "C", "C", "C", "C", "C", "C", "C", "C", "C", "C", "C", "C", "C", "C", "C", "C", "C", "C", "C", "C", "C", "C", "C", "C", "C", "C", "C", "C", "C", "C", "C", "C", "C", "C", "C", "C", "C", "C", "C", "C", "C", "C", "C", "C", "C", "C", "C", "C", "C", "C", "C", "C", "C", "C", "C", "C", "C", "C", "C", "C", "C", "C", "C", "C", "C", "C", "C", "C", "C", "C", "C", "C", "C", "C", "C", "C", "C", "C", "C", "C", "C", "C", "C", "C", "C", "C", "C", "C", "C", "C", "C", "C", "C", "C", "C", "C", "C", "C", "C", "C", "C", "C", "C", "C", "C", "C", "C", "C", "Zr", "Zr", "W", "W", "W", "W", "Zr", "Zr", "W", "W", "W", "W", "Zr", "Zr", "W", "W", "W", "W", "Zr", "Zr", "W", "W", "W", "W", "Zr", "Zr"], "cartesian_positions_angstrom": [[2.818, 3.451, -13.532], [4.73, 1.574, -13.53], [0.946, 5.341, -13.457], [6.604, 7.237, -13.451], [1.935, 0.634, -12.506], [5.614, 4.395, -12.502], [2.841, 5.364, -11.527], [4.711, 7.221, -11.528], [6.578, 1.598, -11.476], [0.966, 3.434, -11.479], [3.772, 2.517, -10.931], [7.564, 6.295, -10.659], [2.452, 3.963, -9.83], [5.097, 1.072, -9.83], [2.472, 6.71, -9.746], [0.045, 1.139, -9.761], [5.08, 5.878, -9.743], [5.031, 4.234, -9.782], [2.516, 0.801, -9.783], [7.506, 3.896, -9.759], [3.738, 3.864, -8.943], [1.274, 1.202, -8.934], [3.81, 1.172, -8.945], [6.314, 1.226, -8.944], [1.235, 3.806, -8.939], [6.275, 3.833, -8.933], [3.776, 6.293, -8.908], [1.309, 6.376, -8.829], [6.249, 6.211, -8.832], [1.273, 2.514, -8.059], [6.276, 2.515, -8.065], [3.776, 2.518, -8.08], [6.296, 7.504, -8.018], [1.262, 5.083, -8.013], [3.827, 7.53, -7.992], [3.724, 5.06, -7.989], [1.242, 0.009, -7.948], [6.311, 5.026, -7.948], [-0.004, 2.522, -7.162], [5.03, 2.516, -7.162], [2.523, 2.518, -7.161], [5.051, 7.549, -7.108], [5.021, 5.03, -7.1], [2.531, 0.002, -7.098], [7.543, 7.546, -7.1], [2.505, 5.041, -7.1], [0.01, 5.038, -7.102], [5.021, 3.769, -6.238], [5.033, 1.264, -6.241], [7.545, 1.264, -6.244], [7.561, 3.773, -6.236], [2.519, 3.769, -6.239], [2.529, 1.266, -6.238], [5.041, 6.29, -6.217], [2.516, 6.3, -6.21], [-0.002, 6.291, -6.208], [1.258, 1.264, -5.35], [3.779, 1.264, -5.343], [3.773, 3.769, -5.342], [1.261, 3.767, -5.344], [6.293, 1.268, -5.352], [6.291, 3.771, -5.347], [6.293, 6.292, -5.326], [3.781, 6.293, -5.332], [1.259, 6.298, -5.33], [3.776, 2.516, -4.451], [6.291, 2.516, -4.453], [1.262, 2.515, -4.451], [1.258, 0.003, -4.45], [3.775, 7.556, -4.449], [1.257, 5.035, -4.449], [6.295, 5.033, -4.449], [3.778, 5.03, -4.448], [6.296, 0.006, -4.451], [0.0, 0.0, -3.561], [0.0, 2.518, -3.561], [0.0, 5.036, -3.561], [2.518, 0.0, -3.561], [2.518, 2.518, -3.561], [2.518, 5.036, -3.561], [5.036, 0.0, -3.561], [5.036, 2.518, -3.561], [5.036, 5.036, -3.561], [0.0, 1.259, -2.67], [0.0, 3.777, -2.67], [0.0, 6.294, -2.67], [2.518, 1.259, -2.67], [2.518, 3.777, -2.67], [2.518, 6.294, -2.67], [5.036, 1.259, -2.67], [5.036, 3.777, -2.67], [5.036, 6.294, -2.67], [1.259, 6.294, -1.78], [1.259, 1.259, -1.78], [1.259, 3.777, -1.78], [3.777, 6.294, -1.78], [3.777, 1.259, -1.78], [3.777, 3.777, -1.78], [6.294, 6.294, -1.78], [6.294, 1.259, -1.78], [6.294, 3.777, -1.78], [1.259, 7.553, -0.89], [1.259, 2.518, -0.89], [1.259, 5.036, -0.89], [3.777, 7.553, -0.89], [3.777, 2.518, -0.89], [3.777, 5.036, -0.89], [6.294, 7.553, -0.89], [6.294, 2.518, -0.89], [6.294, 5.036, -0.89], [2.518, 5.036, 0.0], [2.518, 0.0, 0.0], [2.518, 2.518, 0.0], [5.036, 5.036, 0.0], [5.036, 0.0, 0.0], [5.036, 2.518, 0.0], [7.553, 5.036, 0.0], [7.553, 0.0, 0.0], [7.553, 2.518, 0.0], [2.518, 6.294, 0.89], [2.518, 1.259, 0.89], [2.518, 3.777, 0.89], [5.036, 6.294, 0.89], [5.036, 1.259, 0.89], [5.036, 3.777, 0.89], [7.553, 6.294, 0.89], [7.553, 1.259, 0.89], [7.553, 3.777, 0.89], [3.777, 3.777, 1.78], [3.777, 6.294, 1.78], [3.777, 1.259, 1.78], [6.294, 3.777, 1.78], [6.294, 6.294, 1.78], [6.294, 1.259, 1.78], [1.259, 3.777, 1.78], [1.259, 6.294, 1.78], [1.259, 1.259, 1.78], [3.777, 5.036, 2.67], [3.777, 7.553, 2.67], [3.777, 2.518, 2.67], [6.294, 5.036, 2.67], [6.294, 7.553, 2.67], [6.294, 2.518, 2.67], [1.259, 5.036, 2.67], [1.259, 7.553, 2.67], [1.259, 2.518, 2.67], [5.036, 2.518, 3.561], [5.036, 5.036, 3.561], [5.036, 0.0, 3.561], [7.553, 2.518, 3.561], [7.553, 5.036, 3.561], [7.553, 0.0, 3.561], [2.518, 2.518, 3.561], [2.518, 5.036, 3.561], [2.518, 0.0, 3.561], [5.037, 3.777, 4.442], [5.038, 1.261, 4.438], [5.035, 6.291, 4.439], [2.512, 1.258, 4.446], [2.51, 6.3, 4.45], [2.514, 3.773, 4.452], [7.558, 1.251, 4.462], [0.005, 6.298, 4.465], [7.553, 3.782, 4.472], [3.77, 1.273, 5.301], [3.766, 6.289, 5.299], [3.774, 3.777, 5.307], [6.3, 6.294, 5.344], [6.288, 3.782, 5.351], [6.3, 1.252, 5.336], [1.266, 1.255, 5.378], [1.265, 3.777, 5.384], [1.266, 6.299, 5.382], [3.784, 0.009, 6.145], [3.777, 5.012, 6.177], [3.795, 2.541, 6.18], [6.285, 2.514, 6.217], [6.276, 7.537, 6.236], [6.256, 5.048, 6.254], [1.272, 0.004, 6.296], [1.267, 2.503, 6.286], [1.271, 5.053, 6.293], [5.022, 2.479, 7.043], [4.971, 5.091, 7.068], [4.977, 7.526, 7.056], [2.582, 2.533, 7.154], [2.628, 0.01, 7.147], [7.539, 5.033, 7.188], [2.596, 5.035, 7.175], [7.522, 2.52, 7.19], [7.523, 7.538, 7.202], [4.939, 1.25, 7.833], [4.645, 6.274, 7.949], [3.006, 6.286, 8.007], [2.634, 3.789, 8.003], [7.425, 3.763, 8.007], [2.848, 1.296, 8.005], [7.38, 1.284, 8.071], [7.43, 6.266, 8.08], [6.077, 1.192, 8.858], [5.107, 3.808, 8.923], [1.407, 7.528, 9.215], [0.412, 4.758, 9.737], [2.291, 2.907, 9.815], [6.04, 6.631, 9.823], [4.207, 0.99, 9.926], [3.256, 5.721, 10.832], [7.036, 1.907, 10.831], [6.094, 4.745, 11.767], [4.18, 2.873, 11.795], [0.421, 6.621, 11.827], [2.307, 0.975, 11.849], [5.159, 0.023, 12.752], [1.365, 3.817, 12.723], [6.08, 2.867, 13.725], [2.325, 6.633, 13.736], [0.412, 0.977, 13.738], [4.205, 4.756, 13.726], [7.032, 5.698, 14.692], [3.265, 1.909, 14.694], [0.423, 2.847, 15.638], [4.209, 6.634, 15.667], [6.087, 0.973, 15.665], [2.32, 4.758, 15.643], [1.373, 0.027, 16.651], [5.148, 3.801, 16.668]]}}, {"contact_face": "(100)", "contact_strains_percent": [4.3, 4.3], "area_angstrom2": 31.7, "formula": "C90W14Zr8", "electron_barrier_eV": 3.82, "hole_barrier_eV": 1.48, "interface_energy_J_per_m2": 3.54, "k_mesh": [6, 6, 1], "largest_force_eV_per_angstrom": 0.253, "relaxation_settled": true, "thickest_mixed_layer_angstrom": 0.0, "contact_atoms": 22, "contact_atoms_over_3.6_angstrom_from_the_semiconductors": 14, "structure_from_the_learned_potential": {"lattice_angstrom": [[2.518, 5.035, 0.0], [-5.035, 2.518, 0.0], [1.246, 1.252, 29.629]], "species": ["W", "W", "Zr", "W", "W", "Zr", "C", "C", "C", "C", "C", "C", "C", "C", "C", "C", "C", "C", "C", "C", "C", "C", "C", "C", "C", "C", "C", "C", "C", "C", "C", "C", "C", "C", "C", "C", "C", "C", "C", "C", "C", "C", "C", "C", "C", "C", "C", "C", "C", "C", "C", "C", "C", "C", "C", "C", "C", "C", "C", "C", "C", "C", "C", "C", "C", "C", "C", "C", "C", "C", "C", "C", "C", "C", "C", "C", "C", "C", "C", "C", "C", "C", "C", "C", "C", "C", "C", "C", "C", "C", "C", "C", "C", "C", "C", "C", "Zr", "W", "W", "Zr", "W", "W", "Zr", "W", "W", "Zr", "W", "W", "Zr", "W", "W", "Zr"], "cartesian_positions_angstrom": [[-3.766, 4.453, -11.634], [-1.223, 3.123, -11.631], [-1.243, 6.303, -10.531], [0.728, 3.808, -9.741], [-0.686, 1.254, -9.741], [-2.505, 3.786, -9.196], [-3.769, 2.087, -8.004], [-1.249, 5.483, -7.995], [1.209, 2.645, -7.99], [1.273, 5.048, -7.995], [-1.205, 2.384, -7.986], [-2.511, 7.499, -7.153], [-2.538, 5.094, -7.152], [-2.486, 2.461, -7.147], [0.016, 5.094, -7.152], [0.002, 2.521, -7.121], [-2.51, 3.782, -6.265], [0.037, 1.242, -6.235], [-0.023, 3.796, -6.239], [-2.551, 6.304, -6.191], [-2.473, 1.249, -6.184], [-1.259, 3.778, -5.363], [-3.759, 3.782, -5.354], [-1.253, 6.297, -5.332], [1.239, 3.786, -5.328], [-1.23, 1.249, -5.325], [1.25, 2.523, -4.446], [-1.262, 5.032, -4.457], [-1.253, 2.519, -4.455], [-3.775, 2.52, -4.442], [1.262, 5.038, -4.43], [0.0, 5.036, -3.561], [-2.518, 2.518, -3.561], [-2.518, 5.036, -3.561], [0.0, 0.0, -3.561], [0.0, 2.518, -3.561], [0.0, 6.294, -2.67], [-2.518, 3.777, -2.67], [-2.518, 6.294, -2.67], [0.0, 1.259, -2.67], [0.0, 3.777, -2.67], [1.259, 3.777, -1.78], [-1.259, 1.259, -1.78], [-1.259, 3.777, -1.78], [-1.259, 6.294, -1.78], [-3.777, 3.777, -1.78], [1.259, 5.036, -0.89], [-1.259, 2.518, -0.89], [-1.259, 5.036, -0.89], [-3.777, 2.518, -0.89], [1.259, 2.518, -0.89], [-2.518, 5.036, 0.0], [0.0, 0.0, 0.0], [0.0, 2.518, 0.0], [0.0, 5.036, 0.0], [-2.518, 2.518, 0.0], [-2.518, 6.294, 0.89], [0.0, 1.259, 0.89], [0.0, 3.777, 0.89], [-2.518, 1.259, 0.89], [-2.518, 3.777, 0.89], [-1.259, 3.777, 1.78], [-1.259, 6.294, 1.78], [-3.777, 3.777, 1.78], [1.259, 3.777, 1.78], [-1.259, 1.259, 1.78], [-1.259, 5.036, 2.67], [-3.777, 2.518, 2.67], [1.259, 2.518, 2.67], [1.259, 5.036, 2.67], [-1.259, 2.518, 2.67], [0.0, 2.518, 3.561], [0.0, 5.036, 3.561], [-2.518, 2.518, 3.561], [-2.518, 5.036, 3.561], [0.0, 0.0, 3.561], [0.001, 1.258, 4.443], [-2.496, 3.772, 4.445], [-0.018, 6.297, 4.446], [0.011, 3.778, 4.466], [-2.527, 6.297, 4.465], [-3.744, 3.762, 5.294], [-1.292, 1.268, 5.304], [-1.222, 3.76, 5.346], [-1.293, 6.314, 5.348], [1.261, 3.778, 5.376], [-1.269, 5.034, 6.229], [1.24, 5.092, 6.266], [-3.749, 4.97, 6.255], [-3.772, 2.579, 6.259], [-1.251, 2.466, 6.266], [-2.471, 4.896, 7.098], [-2.513, 2.534, 7.1], [-0.057, 5.16, 7.097], [0.009, 0.44, 7.116], [0.007, 2.076, 7.113], [1.266, 3.778, 8.307], [-1.948, 3.771, 8.853], [-0.532, 6.324, 8.858], [0.007, 1.26, 9.647], [-2.49, 5.634, 10.744], [0.004, 4.447, 10.748], [-2.506, 2.523, 11.587], [1.917, 5.042, 12.527], [0.629, 2.516, 12.526], [-1.247, 5.038, 13.435], [-3.763, 3.151, 14.372], [-1.245, 1.893, 14.373], [1.27, 3.78, 15.31], [-1.892, 3.774, 16.217], [-0.604, 6.301, 16.218], [0.01, 1.261, 17.156]]}, "structure_relaxed_in_r2scan": {"lattice_angstrom": [[2.518, 5.035, 0.0], [-5.035, 2.518, 0.0], [1.254, 1.261, 29.566]], "species": ["W", "W", "Zr", "W", "W", "Zr", "C", "C", "C", "C", "C", "C", "C", "C", "C", "C", "C", "C", "C", "C", "C", "C", "C", "C", "C", "C", "C", "C", "C", "C", "C", "C", "C", "C", "C", "C", "C", "C", "C", "C", "C", "C", "C", "C", "C", "C", "C", "C", "C", "C", "C", "C", "C", "C", "C", "C", "C", "C", "C", "C", "C", "C", "C", "C", "C", "C", "C", "C", "C", "C", "C", "C", "C", "C", "C", "C", "C", "C", "C", "C", "C", "C", "C", "C", "C", "C", "C", "C", "C", "C", "C", "C", "C", "C", "C", "C", "Zr", "W", "W", "Zr", "W", "W", "Zr", "W", "W", "Zr", "W", "W", "Zr", "W", "W", "Zr"], "cartesian_positions_angstrom": [[-3.76, 4.454, -11.642], [-1.233, 3.119, -11.637], [-1.243, 6.299, -10.53], [0.738, 3.803, -9.769], [-0.7, 1.261, -9.772], [-2.507, 3.78, -9.183], [-3.766, 2.073, -8.012], [-1.255, 5.48, -8.007], [1.212, 2.684, -7.998], [1.265, 5.059, -7.978], [-1.209, 2.327, -7.985], [-2.505, 7.499, -7.149], [-2.537, 5.113, -7.148], [-2.493, 2.436, -7.146], [0.0, 5.092, -7.141], [0.005, 2.512, -7.134], [-2.511, 3.775, -6.278], [0.042, 1.236, -6.244], [-0.029, 3.792, -6.244], [-2.55, 6.305, -6.189], [-2.486, 1.25, -6.18], [-1.264, 3.785, -5.36], [-3.762, 3.772, -5.363], [-1.26, 6.295, -5.326], [1.24, 3.787, -5.331], [-1.232, 1.251, -5.332], [1.255, 2.517, -4.458], [-1.265, 5.037, -4.448], [-1.254, 2.519, -4.456], [-3.769, 2.521, -4.45], [1.259, 5.037, -4.439], [0.0, 5.036, -3.561], [-2.518, 2.518, -3.561], [-2.518, 5.036, -3.561], [0.0, 0.0, -3.561], [0.0, 2.518, -3.561], [0.0, 6.294, -2.67], [-2.518, 3.777, -2.67], [-2.518, 6.294, -2.67], [0.0, 1.259, -2.67], [0.0, 3.777, -2.67], [1.259, 3.777, -1.78], [-1.259, 1.259, -1.78], [-1.259, 3.777, -1.78], [-1.259, 6.294, -1.78], [-3.777, 3.777, -1.78], [1.259, 5.036, -0.89], [-1.259, 2.518, -0.89], [-1.259, 5.036, -0.89], [-3.777, 2.518, -0.89], [1.259, 2.518, -0.89], [-2.518, 5.036, 0.0], [0.0, 0.0, 0.0], [0.0, 2.518, 0.0], [0.0, 5.036, 0.0], [-2.518, 2.518, 0.0], [-2.518, 6.294, 0.89], [0.0, 1.259, 0.89], [0.0, 3.777, 0.89], [-2.518, 1.259, 0.89], [-2.518, 3.777, 0.89], [-1.259, 3.777, 1.78], [-1.259, 6.294, 1.78], [-3.777, 3.777, 1.78], [1.259, 3.777, 1.78], [-1.259, 1.259, 1.78], [-1.259, 5.036, 2.67], [-3.777, 2.518, 2.67], [1.259, 2.518, 2.67], [1.259, 5.036, 2.67], [-1.259, 2.518, 2.67], [0.0, 2.518, 3.561], [0.0, 5.036, 3.561], [-2.518, 2.518, 3.561], [-2.518, 5.036, 3.561], [0.0, 0.0, 3.561], [0.002, 1.259, 4.44], [-2.491, 3.769, 4.443], [-0.023, 6.302, 4.447], [0.01, 3.772, 4.464], [-2.53, 6.299, 4.473], [-3.742, 3.764, 5.298], [-1.292, 1.277, 5.302], [-1.218, 3.763, 5.354], [-1.295, 6.318, 5.356], [1.254, 3.779, 5.389], [-1.259, 5.038, 6.244], [1.233, 5.118, 6.259], [-3.753, 4.956, 6.258], [-3.784, 2.575, 6.262], [-1.253, 2.473, 6.259], [-2.47, 4.849, 7.099], [-2.515, 2.544, 7.092], [-0.053, 5.204, 7.112], [-0.005, 0.45, 7.122], [0.004, 2.08, 7.121], [1.264, 3.783, 8.295], [-1.964, 3.782, 8.886], [-0.526, 6.324, 8.882], [0.01, 1.267, 9.642], [-2.497, 5.639, 10.75], [0.011, 4.457, 10.754], [-2.503, 2.529, 11.563], [1.933, 5.045, 12.528], [0.616, 2.529, 12.528], [-1.243, 5.045, 13.429], [-3.761, 3.157, 14.34], [-1.243, 1.898, 14.339], [1.275, 3.786, 15.251], [-1.901, 3.787, 16.151], [-0.585, 6.303, 16.151], [0.015, 1.269, 17.116]]}}], "notes_on_the_results": {"notes": ["the chemical potentials given are in the middle of the range that the two crystals allow; the search could add or remove atoms at those, as if from a reservoir, and the interface energy includes what that gained; had the two crystals been their only source, with pure elements left over, the same cells would give about 3.8 J/m², or less if those elements reacted in turn"]}, "run_times": ["structure search with the learned potential PET-MAD, 4 runs (111 to 226 atoms): 563 to 1,246 s each on 16 vCPUs (AMD EPYC).", "r²SCAN relaxation in our DFT code, 2 runs (112 to 226 atoms): 164 to 412 s each on 16 vCPUs (AMD EPYC).", "r²SCAN single point in our DFT code (226 atoms): 718 s on 16 vCPUs (AMD EPYC).", "r²SCAN single point in our DFT code (112 atoms): 59 s on 16 vCPUs (AMD EPYC)."]}